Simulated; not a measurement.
{"formula": "AgSbF6", "space_group": "P-31c", "property": "Bader charges", "method": {"name": "r²SCAN, with Bader's analysis of the density", "program": "our DFT code", "known_error": "In our tests on over 100 crystals, our DFT code's and VASP's mean charges of an element differed by 0.01 e in the median, and by about 0.3 e at most, in perchlorates, where our DFT code's match a calculation with all the electrons."}, "notes": ["A Bader charge is not an oxidation state: in a salt it's usually smaller, and in an alloy it also counts how the atoms share the space.", "Our own script averages the atoms' charges, and gives any maximum of the density on a bond between two like atoms of a non-metal or metalloid to those atoms.", "The values leave out spin–orbit coupling.", "The remaining notes are on the crystal's structure and ground state.", "r²SCAN puts Cu's and Ag's filled d levels too high, so such a compound's gap is typically 1 to 2 eV too narrow, and can close."], "structure": {"cell": {"a": 5.267, "c": 10.605}, "sites": [["Ag", "2c", "1/3", "2/3", 0.25], ["Sb", "2b", 0, 0, 0], ["F", "12i", -0.0073, 0.2892, 0.1044]], "relaxed_in": "r²SCAN", "starting_structure": "a calculated one from the Alexandria database"}, "values": {"mean_charges_e": {"Ag": 0.88, "Sb": 3.39, "F": -0.71}, "mean_basin_volumes_Å3": {"Ag": 20.6, "Sb": 8.2, "F": 16.0}}, "ground_state": {"method": "r²SCAN", "program": "our DFT code", "energy_above_hull_meV_per_atom": 0, "magnetic_order": "none"}, "notes_on_the_results": {"notes": ["The basins leave out 2% of the cell, where the density is under 0.001 electrons per bohr³."]}, "run_times": {"this_property": ["Our DFT code, r²SCAN single point with Bader charges (16 atoms, 196 k-points): 27 s on 4 vCPUs (Intel Xeon)."]}}